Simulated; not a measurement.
{"formula": "HgGeSe", "space_group": "Pmn2_1", "property": "point defect", "of": {"defect": "Ge vacancy"}, "method": {"name": "r²SCAN+rVV10 supercell at one k-point, searched from several starting structures in PBEsol, corrected for its size, and set against HSE06's band edges", "program": "VASP 6.6.1, with our DFT code for the band edges and the permittivity, and pydefect 0.10.1 for the correction"}, "caution": "Some of these results are doubtful; see the notes after them.", "values": {"stable_charges": null, "transition_levels": null, "formation_energy_with_fermi_level_at_valence_band_top_eV": null, "formation_energy_with_fermi_level_in_mid_gap_eV": null}, "structure": {"cell": {"a": 3.644, "b": 7.457, "c": 5.806}, "sites": [["Hg", "2a", 0, 0.0284, 0], ["Ge", "2a", 0, 0.6318, 0.353], ["Se", "2a", 0, 0.6026, 0.7954]], "relaxed_in": "r²SCAN+rVV10", "starting_structure": "a calculated one from the Alexandria database"}, "ground_state": {"method": "r²SCAN+rVV10", "program": "our DFT code", "energy_above_hull_meV_per_atom": 83, "magnetic_order": "none"}, "notes_on_the_results": {"notes": ["Charges from +2 to −2 were calculated, in a supercell of 48 atoms whose images lie 11.6 Å apart. There, at one mean-value k-point, away from Γ, VASP relaxed nine defect structures with PBEsol, and then, with r²SCAN+rVV10, the best at each charge that the defect held. A relaxation stops, often at its first step in the second functional, once it is predicted to gain under 4 meV more in the first or 8 meV in the second, and that gain is counted. One that runs out of steps may have up to 50 meV left. The size correction (after Kumagai and Oba) uses a static permittivity taken as 16 to 24 by axis. In our DFT code's perturbation theory with r²SCAN a polar vibration is too near zero in frequency to fix the permittivity, and that vibration is taken as real and very soft.", "The band edges are HSE06's, by our DFT code, 0.5 eV apart. Aligned by the mean electrostatic potential, HSE06's valence-band top lies 0.03 eV below r²SCAN+rVV10's, and its conduction-band bottom 0.09 eV above r²SCAN+rVV10's, whose gap is 0.43 eV with the supercell's settings. These values leave out spin–orbit coupling, which narrows the ground state's gap by 0.09 eV. Unless it is said below, a deep level stays put while those edges move, so its depth changes by that edge's shift.", "The defect's levels aren't settled, since at a charge of +2, 0 and −2 the whole cell rearranged. Started from the same rearrangement, the perfect supercell falls by 0.58 eV in PBEsol, so at the search's rough settings the crystal itself isn't stable.", "These further numbers aren't settled. States at a charge of +2, 0 and −2 aren't counted, since the whole cell rearranged. If they are counted, then by r²SCAN+rVV10's own states, at +2, 0 and −2, (+2/0) lies 0.27 eV above the valence-band top, and the uncounted state at a charge of −2 misses being stable by 0.14 eV. A rearranged cell's energy may include the 0.58 eV that the perfect supercell gains too. The formation energy in mid-gap is then −0.10 eV, under the conditions of growth that favour the defect most.", "The remaining notes are on the crystal's structure and ground state.", "The crystal's relaxation moved far from the starting structure.", "Another structure of this formula, one from Alexandria in space group P2_1/m, lies 12 meV per atom below the crystal.", "In r²SCAN+rVV10, a gap as narrow as this crystal's is often half the real one, or less."], "on_the_method": {"known_error": "This sort of defect wasn't checked systematically, but donors' levels deeper than 0.1 eV were 0.4 eV from measured ones on average, and anion vacancies' 0.6 eV; formation energies were 0.5 eV off for Schottky and Frenkel pairs, nearly all in halides, and a like calculation of neutral oxygen vacancies was 0.8 eV off."}}, "run_times": {"this_property": ["Our DFT code, r²SCAN single point, 2 runs (6 atoms): 8 s (60 k-points) and 14 s (240 k-points) on 4 vCPUs (AMD EPYC).", "Our DFT code, r²SCAN single point with band energies, 5 runs (6 atoms, 144 k-points): from 11 s (bands at 10 k-points) to 23 s (bands at 164 k-points) on 4 vCPUs (AMD EPYC), summing to 72 s.", "Our DFT code, HSE06 single point with band energies (6 atoms, 108 k-points, bands at 6 k-points): 1.9 min on 16 vCPUs (AMD EPYC).", "Our DFT code, r²SCAN single point with band energies (6 atoms, 128 k-points, bands at 4 k-points): 10 s on 4 vCPUs (AMD EPYC).", "Our DFT code, r²SCAN DFPT Γ-point phonons, permittivity and Born charges with their ground state (6 atoms, 144 k-points, 576-point k-mesh for the density and further k-points of its own for the field's response): 55 s on 16 vCPUs (AMD EPYC).", "pydefect, finite-size charge corrections, 8 runs: 1 to 2 s each on 4 vCPUs, summing to 14 s.", "Its runs, timed or not, include those on the perfect crystal, and any on an element, but not those behind its hull of competing phases."]}}